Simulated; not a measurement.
{"material": "amorphous Si₈₅O₉H₆ at 2.171 g/cm³", "family": "covalent amorphous films", "design": {"base": "Si", "second": "H", "second_percent": 6, "third": "O", "third_percent": 9, "fourth": null, "fourth_percent": 0, "packing": 93}, "nominal_atomic_percent": {"H": 6.0, "O": 9.0, "Si": 85.0}, "method": "One cell of this glass, which learned potentials quenched from the melt and DFT then relaxed. One cell's values scatter about the glass's. Springs hindered gas molecules from forming while it was hot, and O from bonding to C or H. The density is an input. So fast a quench leaves far more dangling bonds than a real film has, and the composition may really crystallise or unmix. VASP then calculated the cells in r²SCAN+rVV10 at one k-point, without spin. A cell counts as relaxed if no force is over 0.15 eV/Å. A learned potential proposes how the ions follow a strain or a field, and directions in which it slides are pinned. That can leave one cell's modulus a fifth too high. The moduli are Voigt's averages, an upper bound. Neighbours are counted within 0.4 Å of the sum of their covalent radii but not across four-membered rings, and their means are over the atoms other than hydrogen. The mean bond length averages each kind of bond's median, and leaves out bonds to hydrogen. The formation energy is from the elements' crystals and molecules, whose runs had their own cutoff and k-meshes, with no correction. The electrons' responses are plain r²SCAN's. The spectrum is of independent electrons on a finer mesh, with the empty bands raised by HSE06's shift. The index is at 633 nm, from ε∞ in a finite field, with that spectrum's dispersion. A defect's absorption can pull a cell's index below √ε∞.", "check_against_measurements": {"summary": "Against measurements on deposited films, at their measured densities, this method's mean error, and its root-mean-square error in a change, were: Young's modulus 15% high and 31% (9 cases, and 4 with no value); index 31% high and 76% (10 cases, and 7 with no value); dielectric constant κ 4% low and 23% (13 cases, and 1 with no value). Over amorphous materials of all sorts, they were 1% high and 2% for 50 bond lengths, and 1% high and 13% for 53 coordination numbers. The index did no better than predicting no change. No formation energy or thermal conductivity was compared.", "properties": {"Young's modulus": {"bar": "missed, with an error in a change of 31%, against a bar of 22% and 143% for predicting no change", "least_change_taken_as_resolved": "37%"}, "dielectric constant κ": {"bar": "missed, with an error in a change of 23%, against a bar of 15% and 40% for predicting no change", "least_change_taken_as_resolved": "27%"}, "mean bond length": {"bar": "missed, with an error in a change of 2.7% among films, against a bar of 2% and 22% for predicting no change", "least_change_taken_as_resolved": "4%"}, "mean coordination number": {"bar": "missed, with an error in a change of 13% (15% among films), against a bar of 10% and 69% for predicting no change", "least_change_taken_as_resolved": "17%"}}, "failed": {"refractive index": "an error in a change of 76%, against a bar of 3.5% and 18% for predicting no change"}}, "atoms_in_the_cell": {"H": 6, "O": 9, "Si": 87}, "density_g_per_cm3": 2.171, "youngs_modulus_gpa": 93.012, "mean_coordination": 3.75, "mean_bond_length_angstrom": 2.29, "formation_energy_ev_per_atom": -0.097, "pressure_gpa": -0.533, "bulk_modulus_gpa": 62.673, "shear_modulus_gpa": 37.126, "hse06_gap_between_levels_at_gamma_ev": 0.126, "failures": ["It gave no response to a field. Its gap in r²SCAN is under 0.25 eV, which is too narrow for a finite field."], "structure_from_the_learned_potential": {"cubic_cell_side_angstrom": 12.565, "positions_angstrom": {"H": [[7.587, 7.0, 3.656], [6.993, 3.512, 2.471], [6.418, 7.291, 9.969], [9.044, 12.531, 1.399], [8.96, 5.103, 3.184], [10.664, 12.365, 0.148]], "O": [[5.606, 5.484, 8.393], [6.151, 3.413, 9.867], [10.085, 5.59, 11.453], [7.051, 3.7, 7.31], [8.683, 3.273, 11.329], [9.904, 1.062, 10.678], [8.122, 5.087, 9.247], [8.435, 2.099, 8.801], [7.161, 1.179, 10.851]], "Si": [[5.226, 8.352, 7.151], [5.422, 11.693, 7.006], [3.913, 10.174, 7.884], [1.308, 6.026, 9.2], [11.081, 8.802, 4.185], [1.522, 9.953, 7.604], [10.073, 3.349, 5.268], [3.27, 12.261, 4.065], [10.993, 3.892, 1.13], [3.451, 2.515, 7.426], [5.813, 2.625, 2.742], [7.474, 2.114, 7.419], [11.712, 11.333, 0.318], [7.402, 6.021, 0.574], [11.742, 0.534, 3.755], [6.392, 9.346, 4.038], [7.604, 10.859, 7.465], [0.252, 6.526, 7.097], [6.961, 0.714, 3.774], [7.517, 8.368, 12.466], [9.417, 8.824, 11.101], [2.317, 8.5, 0.458], [6.745, 4.419, 8.729], [0.521, 4.469, 3.905], [2.484, 10.452, 11.655], [10.63, 11.921, 7.967], [10.449, 7.649, 2.238], [11.964, 2.953, 6.702], [8.469, 6.395, 2.621], [0.985, 4.588, 6.115], [12.492, 7.416, 10.33], [10.282, 6.759, 10.286], [7.305, 8.911, 6.23], [1.775, 10.531, 3.423], [0.746, 3.924, 10.173], [5.476, 11.579, 4.631], [2.316, 3.072, 3.677], [1.633, 8.106, 6.195], [9.99, 9.831, 8.941], [7.219, 9.917, 1.854], [9.204, 11.968, 6.134], [2.484, 1.458, 5.419], [10.753, 7.254, 6.03], [4.492, 7.93, 3.779], [0.506, 3.846, 0.048], [9.53, 5.483, 8.421], [3.423, 9.411, 2.277], [2.232, 2.777, 1.345], [8.548, 1.919, 10.441], [3.851, 9.484, 10.073], [8.522, 1.533, 5.456], [0.697, 0.474, 9.547], [11.289, 2.977, 3.298], [5.1, 10.482, 0.97], [3.991, 1.641, 11.419], [3.717, 12.178, 0.084], [5.355, 6.995, 8.964], [8.454, 11.8, 2.554], [1.459, 6.385, 2.898], [5.82, 1.791, 10.086], [0.157, 7.808, 12.553], [5.036, 5.407, 0.663], [10.856, 9.145, 0.405], [3.256, 7.184, 9.842], [9.138, 4.534, 12.252], [2.324, 2.208, 9.671], [5.35, 8.908, 11.805], [0.281, 0.961, 5.796], [4.354, 4.062, 4.065], [9.225, 5.466, 6.035], [0.349, 11.952, 7.46], [12.437, 9.489, 9.339], [3.879, 7.064, 12.053], [3.726, 7.113, 5.912], [11.285, 3.49, 8.885], [9.157, 8.068, 7.491], [3.965, 5.93, 2.708], [12.236, 6.026, 1.381], [3.425, 4.642, 6.199], [5.373, 1.227, 7.869], [11.013, 1.205, 9.421], [0.429, 11.154, 10.916], [4.457, 3.101, 0.704], [0.475, 11.983, 2.154], [2.504, 0.494, 1.868], [10.186, 11.234, 4.128], [0.842, 8.478, 4.069]]}}, "structure_relaxed_by_dft": {"cubic_cell_side_angstrom": 12.565, "positions_angstrom": {"H": [[7.506, 7.012, 3.576], [7.005, 3.503, 2.451], [6.429, 7.269, 9.986], [9.032, 12.554, 1.42], [9.012, 5.175, 3.17], [10.704, 12.513, 0.217]], "O": [[5.643, 5.458, 8.404], [6.173, 3.384, 9.873], [10.11, 5.657, 11.36], [7.097, 3.69, 7.317], [8.795, 3.262, 11.304], [9.935, 0.991, 10.668], [8.164, 5.038, 9.269], [8.473, 2.061, 8.786], [7.216, 1.174, 10.857]], "Si": [[5.298, 8.306, 7.109], [5.49, 11.723, 7.025], [4.063, 10.152, 7.868], [1.262, 6.039, 9.241], [11.055, 8.801, 4.235], [1.75, 9.99, 7.524], [10.079, 3.416, 5.3], [3.258, 12.255, 4.077], [11.053, 4.023, 1.137], [3.496, 2.513, 7.411], [5.818, 2.627, 2.747], [7.508, 2.1, 7.407], [11.661, 11.394, 0.387], [7.389, 5.978, 0.525], [11.722, 0.568, 3.761], [6.337, 9.365, 3.995], [7.624, 10.834, 7.305], [0.248, 6.512, 7.133], [6.976, 0.712, 3.807], [7.437, 8.328, 12.458], [9.265, 8.835, 11.043], [2.235, 8.482, 0.473], [6.778, 4.393, 8.744], [0.533, 4.5, 3.923], [2.451, 10.431, 11.664], [10.683, 11.726, 8.066], [10.357, 7.773, 2.235], [11.971, 2.925, 6.724], [8.44, 6.421, 2.577], [0.966, 4.576, 6.131], [12.442, 7.522, 10.267], [10.212, 6.839, 10.187], [7.322, 8.851, 6.094], [1.749, 10.506, 3.49], [0.763, 3.904, 10.192], [5.471, 11.585, 4.646], [2.285, 3.061, 3.687], [1.654, 8.062, 6.235], [9.225, 9.978, 8.891], [7.187, 9.916, 1.826], [9.332, 11.985, 6.161], [2.451, 1.455, 5.428], [10.752, 7.232, 6.072], [4.455, 7.927, 3.763], [0.544, 3.699, 0.019], [9.591, 5.346, 8.422], [3.36, 9.412, 2.286], [2.239, 2.738, 1.363], [8.611, 1.901, 10.431], [3.793, 9.439, 10.043], [8.584, 1.525, 5.466], [0.772, 0.513, 9.503], [11.278, 3.04, 3.307], [5.044, 10.47, 0.983], [4.01, 1.639, 11.417], [3.718, 12.176, 0.063], [5.386, 6.974, 8.951], [8.441, 11.792, 2.554], [1.413, 6.39, 2.875], [5.855, 1.761, 10.113], [0.049, 7.856, 12.534], [5.014, 5.382, 0.636], [10.749, 9.232, 0.344], [3.269, 7.126, 9.83], [9.208, 4.573, 12.193], [2.385, 2.246, 9.653], [5.264, 8.88, 11.823], [0.249, 0.906, 5.835], [4.327, 4.057, 4.034], [9.149, 5.502, 6.077], [0.39, 11.865, 7.489], [0.625, 9.579, 9.573], [3.808, 7.033, 12.066], [3.74, 7.084, 5.91], [11.298, 3.412, 8.911], [9.075, 8.049, 7.43], [3.946, 5.93, 2.678], [12.074, 6.18, 1.466], [3.421, 4.63, 6.187], [5.42, 1.241, 7.882], [11.046, 1.115, 9.412], [0.416, 11.35, 11.008], [4.456, 3.073, 0.708], [0.466, 11.97, 2.214], [2.506, 0.445, 1.869], [10.188, 11.226, 4.124], [0.822, 8.448, 4.119]]}}, "run_times": ["melt and quenches on learned NEPs in LAMMPS, and an anneal on PET-MAD-S 1.6, 6 runs (101 to 105 atoms): 3,800 to 4,994 s each on 4 vCPUs (AMD EPYC).", "r²SCAN+rVV10 relaxation in VASP, 6 runs (101 to 105 atoms): 587 to 1,257 s each on 16 vCPUs (AMD EPYC, Intel Xeon).", "r²SCAN response to a field in VASP, with no result, 2 runs: 112 to 115 s each on 16 vCPUs (AMD EPYC).", "r²SCAN+rVV10 elastic constants in VASP, 6 runs (101 to 105 atoms): 1,267 to 2,237 s each on 16 vCPUs (AMD EPYC).", "HSE06 levels in VASP, 4 runs (101 to 105 atoms): 110 to 880 s each on 16 vCPUs (AMD EPYC, Intel Xeon).", "r²SCAN optical spectrum in VASP, 4 runs (101 to 105 atoms): 494 to 1,260 s each on 16 vCPUs (AMD EPYC, Intel Xeon).", "r²SCAN response to a field in VASP, 2 runs (101 to 105 atoms): 1,424 to 2,461 s each on 16 vCPUs (AMD EPYC).", "r²SCAN+rVV10 force constants in VASP, 2 runs (101 to 105 atoms): 781 to 1,034 s each on 16 vCPUs (AMD EPYC)."]}